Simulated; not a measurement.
{"formula": "CaZnAl3", "space_group": "I4mm", "property": "optical response and colour of a metal", "method": {"name": "r²SCAN", "program": "dft", "known_error": "In our tests on 21 metals, its reflectance near 633 nm missed the measured one by 4 percentage points in the median, but by 19 to 28 in copper, TiN and AuAl₂, and in an earlier test by 38 in VN."}, "notes": ["The spectrum is that of independent particles, without local fields or spin–orbit coupling. The free electrons' damping isn't calculated, but taken as 0.1 eV. The transitions between bands are smeared by 0.1 eV, and their lifetimes, which would smooth peaks and dips, are left out.", "A reflectance is a flat surface's at normal incidence, and the colour is that of its mirror reflection in daylight. They and ε are means over polarisations. The film is free-standing and has that mean ε, and the sunlight is AM1.5G. The sphere is far smaller than the wavelength, and a value for a range is a mean over photon energy.", "The lowest plasmon is taken as the first energy at which ε₁ rises through zero with an ε₂ under 2, or under 5 if that zero is sharp. The strongest peak of energy loss can lie far higher. Over 8 eV ε₁ often grazes zero, so the plasmon can be many eV wide, and another zero could have counted. Its energy hasn't been tested against measurement."], "structure": {"cell": {"a": 4.162, "c": 11.383}, "sites": [["Ca", "2a", 0, 0, 0], ["Zn", "2a", 0, 0, 0.3927], ["Al", "2a", 0, 0, 0.611], ["Al", "4b", 0, 0.5, 0.2573]], "relaxed_in": "r²SCAN", "starting_structure": "a calculated one from the Open Quantum Materials Database"}, "values": {"unscreened_plasma_energy_of_free_electrons_eV": 4.77, "least_unscreened_plasma_energy_over_polarisations_eV": 2.51, "polarisation_of_plasmon_and_onset": "across c", "lowest_plasmon_eV": 13.35, "interband_onset_eV": null, "reflectance_percent": {"450 nm": 61, "550 nm": 59, "633 nm": 57, "650 nm": 57}, "permittivity_at_633_nm": {"ε1": 6.9, "ε2": 29}, "interband_ε2": {"0.5 eV": 15, "0.75 eV": 32, "1 eV": 30, "1.25 eV": 19, "1.5 eV": 22, "2 eV": 29, "3 eV": 25, "5 eV": 4.3}, "colour_CIELAB": {"L*": 81, "a*": 0, "b*": -2, "C*": 2}, "sunlight_absorbed_by_an_opaque_piece_percent": 40, "daylight_through_a_10_nm_film_percent": 14, "width_of_hyperbolic_range_eV": 0.14, "absorption_of_a_small_sphere_in_water_um2_per_um3": {"400 to 700 nm": 9.0, "700 to 1350 nm": 4.9}, "mean_interband_ε2_from_800_to_2500_nm": 25}, "ground_state": {"method": "r²SCAN", "program": "dft", "energy_above_hull_meV_per_atom": 0, "magnetic_order": "none"}, "notes_on_the_results": {"notes": ["The free electrons' plasma energy is 4.77 eV (5.6 across c and 2.5 along c). The plasmon is given for light polarised across c, where the crystal conducts best. That polarisation's ε₁ first rises through zero at 1.36 eV, but with an ε₂ of 16 that is too damped to count as a plasmon. The lowest zero that is sharp, or has little loss, is the plasmon at 13.35 eV.", "Up to 8 eV, the mean ε₂ of the transitions between bands has local peaks of 37 at 0.9 eV and 30 at 2.2 eV. For light polarised across c, the ε₂ of the transitions between bands is already over 1 at 0.3 eV, the lowest energy that is looked at, so no onset is given. A clear window, in which it stays under 1 just above the plasmon, is looked for only where the plasmon lies under 5 eV.", "Between 0.5 and 5 eV, a small sphere of it in water absorbs with its most prominent peak at 1.35 eV, where its cross-section for each volume is 6.8 μm² per μm³ and ε is −0.79 + 16i for the polarisation that absorbs most. By 5 eV that cross-section has risen further, to 77. The sphere's plasmon needs ε₁ near −3.5 and a small ε₂.", "From 0.46 eV to 0.60 eV the crystal is hyperbolic: ε₁ is negative for one polarisation and positive for another, and in both larger in size than ε₂. The loss matters least at 0.56 eV, where ε is −50 + 36i across c and 27 + 19i along c. Its lower end is set by the positive ε₁, and just beyond it ε is 18 + 18i along c. Its upper end is set by the negative ε₁, and just beyond it ε is −35 + 37i across c."]}, "run_times": {"this_property": ["r²SCAN single point with independent-particle optics (5 atoms, 576 k-points, 50 bands, k·p interpolation between the k-points): 37 s on 4 vCPUs (AMD EPYC)."]}}